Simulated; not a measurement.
{"formula": "Hg2CdTe3", "space_group": "Cc", "property": "a calculation that gave no result", "of": {"calculation": "an absorption spectrum with spin–orbit coupling", "settings": {"gap": "HSE06", "wavelength": 589, "thickness": 500}}, "method": {"name": "an absorption spectrum with spin–orbit coupling, for the crystal as relaxed in r²SCAN+rVV10", "program": "dft"}, "notes": ["The remaining notes are on the crystal's structure and ground state.", "The ground state's two gaps alone don't show whether spin–orbit coupling has inverted the bands."], "caution": "The crystal's structure or ground state is in some doubt; see the notes after the results.", "structure": {"cell": {"a": 7.987, "b": 13.836, "c": 7.992, "beta": 109.48}, "sites": [["Hg", "4a", 0, 0.0832, 0], ["Hg", "4a", 0.0005, 0.25, 0.5005], ["Cd", "4a", -0.0003, 0.4166, 0.9997], ["Te", "4a", 0.3745, 0.4165, 0.1249], ["Te", "4a", 0.3755, 0.0829, 0.1256], ["Te", "4a", 0.3757, 0.2498, 0.6253]], "relaxed_in": "r²SCAN+rVV10", "starting_structure": "a calculated one from the Alexandria database"}, "ground_state": {"method": "r²SCAN+rVV10", "program": "dft", "energy_above_hull_meV_per_atom": 4, "magnetic_order": "none"}, "notes_on_the_results": {"notes": ["With spin–orbit coupling r²SCAN's bands have no gap, against 0.09 eV without it, and a metal's spectrum with the coupling hasn't been set up here.", "The remaining notes are on the crystal's structure and ground state.", "In r²SCAN+rVV10, a gap as narrow as this crystal's is often half the real one, or less."]}, "run_times": {"this_calculation": ["r²SCAN single point (12 atoms, 3×3×3 k-mesh): 18 s on 4 vCPUs (AMD EPYC).", "r²SCAN single point (12 atoms, 240 k-points): 31 s on 16 vCPUs (AMD EPYC).", "r²SCAN single point with band energies, 3 runs (12 atoms, 5×5×5 k-mesh): from 20 s (bands at 5 k-points) to 43 s (bands at 193 k-points) on 16 vCPUs (AMD EPYC), summing to 84 s.", "r²SCAN+SOC single point with band energies (12 atoms, 80 k-points, with a search for the band edges over many further k-points): 66 s on 16 vCPUs (AMD EPYC).", "Together these used 49 vCPU-minutes."]}}